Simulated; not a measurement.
{"formula": "Ca2AuZn2", "space_group": "C2/m", "property": "electric field gradients and quadrupole couplings", "method": {"name": "r²SCAN", "program": "dft", "known_error": "These runs use's own PAW data, which differ from the ground state's."}, "notes": ["The gradients are for atoms at rest. Vzz is the tensor's principal value of largest size. A coupling is the size of eQVzz/h, for the isotope's tabulated quadrupole moment Q (Stone, IAEA, INDC(NDS)-0833, 2021). A site's number counts its element's sites in the structure's order.", "Spin–orbit coupling is left out, which can move the gradients at and beside Au. In our tests it moved some heavy elements' by next to nothing, and Bi's in Bi₂Se₃ by over half."], "caution": "Some of these results are doubtful; see the notes after them.", "structure": {"cell": {"a": 10.693, "b": 4.402, "c": 10.983, "beta": 116.19}, "sites": [["Ca", "4i", 0.0141, 0, 0.3365], ["Ca", "4i", 0.1985, 0, 0.1173], ["Au", "4i", 0.2788, 0, 0.6611], ["Zn", "4i", 0.3586, 0, 0.4449], ["Zn", "4i", 0.4903, 0, 0.11]], "relaxed_in": "r²SCAN", "starting_structure": "a calculated one from the Alexandria database"}, "values": {"sites": {"Ca1": {"Vzz_1e21_V_per_m2": 1.38, "asymmetry": 0.47, "isotope": "43Ca", "quadrupole_coupling_size_MHz": 1.36, "highest_NQR_line_MHz": 0.285}, "Ca2": {"Vzz_1e21_V_per_m2": 1.08, "asymmetry": 0.37, "isotope": "43Ca", "quadrupole_coupling_size_MHz": 1.06, "highest_NQR_line_MHz": 0.224}, "Au": {"Vzz_1e21_V_per_m2": 11.9, "asymmetry": 0.88, "Vzz_axis": "towards a neighbouring Zn", "isotope": "197Au", "quadrupole_coupling_size_MHz": 158, "highest_NQR_line_MHz": 88.4}, "Zn1": {"Vzz_1e21_V_per_m2": 3.31, "asymmetry": 0.14, "isotope": "67Zn", "quadrupole_coupling_size_MHz": 9.75, "highest_NQR_line_MHz": 2.91}, "Zn2": {"Vzz_1e21_V_per_m2": -5.55, "asymmetry": 0.35, "isotope": "67Zn", "quadrupole_coupling_size_MHz": 16.4, "highest_NQR_line_MHz": 4.8}}}, "ground_state": {"method": "r²SCAN", "program": "dft", "energy_above_hull_meV_per_atom": 40, "magnetic_order": "none"}, "notes_on_the_results": {"notes": ["By Löwdin's projections in the DFT code, Au's d orbitals hold 9.72 electrons, and dxy + dx²−y² − (dxz + dyz)/2 − dz² is −0.01, with z along the axis of Vzz. These counts move charge from anions to cations, so they compare only between sites with like neighbours, and to about 0.03 electron. A positive imbalance makes Vzz more positive, but uneven p orbitals, which aren't counted, often outweigh it.", "The gradient at Au is less sure than the known error says. Those of linear gold(I) were 11 to 38% too small, and those of square-planar gold(III) up to 1.9 mm/s off, most of all where the measured one is near zero.", "At Ca1, Ca2, Zn1 and Zn2, a coarser mesh of k-points may change the gradient by up to a quarter, or by 0.04 × 10²¹ V/m² where it is small.", "Where the asymmetry is near 1, Vzz's sign and axis say little."]}, "run_times": {"this_property": ["r²SCAN single point with electric field gradients (10 atoms, 1,920 k-points): 94 s on 16 vCPUs (Intel Xeon).", "r²SCAN single point with electric field gradients on a coarser k-mesh as a check (10 atoms, 960 k-points): 2.3 min on 4 vCPUs (Intel Xeon).", "r²SCAN single point (10 atoms, 450 k-points): 20 s on 16 vCPUs (AMD EPYC).", "Together these used 40 vCPU-minutes."]}}